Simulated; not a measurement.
{"formula": "CsNaZnH4", "space_group": "P2_1/m", "property": "band gap", "method": {"name": "HSE06, without phonons or spin–orbit coupling, but for the values that name the coupling", "program": "dft", "known_error": "In our tests on crystals other than halides to which it gave 4 to 6 eV, HSE06 missed 14 measured band gaps by 0.4 eV on average, nearly always too narrow, and 28 edges of absorption by as much, either way."}, "notes": ["Coordinates of k are in the reciprocal axes of the conventional cell."], "values": {"band_gap_eV": 5.02, "gap_type": "indirect", "valence_top_at": "zone-boundary point k = (0.5, 0, 0)", "conduction_bottom_at": "zone-boundary point k = (0, 0, 0.5)", "least_direct_gap_eV": 5.12, "least_direct_gap_at": "zone-boundary point k = (0, 0, 0.5)", "band_gap_with_spin_orbit_eV": 5.02}, "structure": {"cell": {"a": 5.239, "b": 5.824, "c": 7.966, "beta": 101.54}, "sites": [["Cs", "2e", 0.2399, 0.25, 0.1093], ["Na", "2e", 0.8019, 0.25, 0.5114], ["Zn", "2e", 0.3413, 0.25, 0.6824], ["H", "2e", 0.3516, 0.25, 0.4796], ["H", "2e", 0.6319, 0.25, 0.8022], ["H", "4f", 0.1774, 0.0206, 0.7204]], "relaxed_in": "r²SCAN", "starting_structure": "a calculated one from the Alexandria database"}, "ground_state": {"method": "r²SCAN", "program": "dft", "energy_above_hull_meV_per_atom": 0, "band_gap_eV": 4.37, "magnetic_order": "none"}, "notes_on_the_results": {"notes": ["Spin–orbit coupling doesn't change the gap in r²SCAN on this structure, and so is taken not to change HSE06's."]}, "run_times": {"this_property": ["HSE06 single point with band energies (14 atoms, 24 k-points, bands at 8 k-points): 11 s on 16 vCPUs (Intel Xeon).", "r²SCAN+SOC single point with band energies (14 atoms, 40 k-points, with a search for the band edges over many further k-points): 7 s on 16 vCPUs (AMD EPYC).", "Together these used 4.8 vCPU-minutes.", "Of these, the runs added for a study of the band edges with spin–orbit coupling (methods run: r²SCAN+SOC) used 1.9 vCPU-minutes.", "A calculation may also rest on runs that weren't added for it."]}}